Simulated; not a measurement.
{"formula": "LaMg2Sn2", "space_group": "I4/mmm", "property": "optical response and colour of a metal", "method": {"name": "r²SCAN", "program": "dft", "known_error": "In our tests on 21 metals, its reflectance near 633 nm missed the measured one by 4 percentage points in the median, but by 19 to 28 in copper, TiN and AuAl₂, and in an earlier test by 38 in VN."}, "notes": ["The spectrum is that of independent particles, without local fields or spin–orbit coupling. The free electrons' damping isn't calculated, but taken as 0.1 eV. The transitions between bands are smeared by 0.1 eV, and their lifetimes, which would smooth peaks and dips, are left out.", "A reflectance is a flat surface's at normal incidence, and the colour is that of its mirror reflection in daylight. They and ε are means over polarisations. The film is free-standing and has that mean ε, and the sunlight is AM1.5G. The sphere is far smaller than the wavelength, and a value for a range is a mean over photon energy. The dip is the lowest clear local minimum from 390 to 750 nm, and its place is only rough.", "r²SCAN misplaces the f levels of La, so the transitions from or to them are unreliable.", "The lowest plasmon is taken as the first energy at which ε₁ rises through zero with an ε₂ under 2, or under 5 if that zero is sharp. The strongest peak of energy loss can lie far higher. Over 8 eV ε₁ often grazes zero, so the plasmon can be many eV wide, and another zero could have counted. Its energy hasn't been tested against measurement."], "caution": "The crystal's structure or ground state is in some doubt; see the notes after the results.", "values": {"unscreened_plasma_energy_of_free_electrons_eV": 4.31, "least_unscreened_plasma_energy_over_polarisations_eV": 3.42, "polarisation_of_plasmon_and_onset": "along c", "lowest_plasmon_eV": 12.42, "interband_onset_eV": null, "reflectance_percent": {"450 nm": 51, "550 nm": 49, "633 nm": 53, "650 nm": 54}, "permittivity_at_633_nm": {"ε1": -0.12, "ε2": 18}, "dip_in_reflectance": {"wavelength_nm": 560, "reflectance_percent": 49}, "interband_ε2": {"0.5 eV": 36, "0.75 eV": 31, "1 eV": 22, "1.25 eV": 15, "1.5 eV": 18, "2 eV": 17, "3 eV": 15, "5 eV": 6.9}, "plasmonic_quality_−ε1/ε2_at_633_nm": 0.01, "colour_CIELAB": {"L*": 76, "a*": 2, "b*": -1, "C*": 2}, "sunlight_absorbed_by_an_opaque_piece_percent": 45, "daylight_through_a_10_nm_film_percent": 27, "width_of_hyperbolic_range_eV": 0.0, "absorption_of_a_small_sphere_in_water_um2_per_um3": {"400 to 700 nm": 15, "700 to 1350 nm": 5.2}, "mean_interband_ε2_from_800_to_2500_nm": 23}, "structure": {"cell": {"a": 4.579, "c": 12.764}, "sites": [["La", "2a", 0, 0, 0], ["Mg", "4d", 0, 0.5, 0.25], ["Sn", "4e", 0, 0, 0.3879]], "relaxed_in": "r²SCAN", "starting_structure": "a calculated one from the Alexandria database"}, "ground_state": {"method": "r²SCAN", "program": "dft", "energy_above_hull_meV_per_atom": 35, "magnetic_order": "none"}, "notes_on_the_results": {"notes": ["The free electrons' plasma energy is 4.31 eV (3.4 across c and 5.7 along c). The plasmon is given for light polarised along c, where the crystal conducts best. With the transitions between bands, the lowest plasmon lies at 12.42 eV, where that polarisation's ε₁ rises through zero and ε₂, with the free electrons' part, is 0.17.", "Up to 8 eV, the mean ε₂ of the transitions between bands has a local peak of 22 at 1.7 eV. For light polarised along c, the ε₂ of the transitions between bands is already over 1 at 0.3 eV, the lowest energy that is looked at, so no onset is given. A clear window, in which it stays under 1 just above the plasmon, is looked for only where the plasmon lies under 5 eV.", "At 633 nm, by axis, ε is 2.7 + 19i across c and −5.7 + 15i along c. Depending on the polarisation, it reflects 51% across c and 58% along c, a contrast of 7 points.", "The absorption of a small sphere of it in water has no strong, clear peak between 0.5 and 5 eV, but rises to 67 μm² per μm³ by 5 eV. The sphere's plasmon needs ε₁ near −3.5 and a small ε₂.", "From 0.95 eV to 3.17 eV, ε₁ is negative for one polarisation and positive for another. But to count as hyperbolic it has to be larger in size than ε₂ in both, and no such range is 0.05 eV wide. Within that stretch it comes nearest at 1.33 eV, where ε is 12 + 13i across c and −20 + 21i along c.", "The remaining notes are on the crystal's structure and ground state.", "Learned potentials relaxed some other structures of this formula and put them higher, and DFT didn't calculate them, so one may still be lower."]}, "run_times": {"this_property": ["r²SCAN single point with independent-particle optics (5 atoms, 512 k-points, 81 bands, k·p interpolation between the k-points): 53 s on 4 vCPUs (AMD EPYC)."]}}